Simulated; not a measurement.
{"formula": "BaFeN3", "space_group": "Cmcm", "property": "electronic permittivity and Born charges", "method": {"name": "HSE06 perturbation theory, with the ions held, on the structure from r²SCAN, in its magnetic order", "program": "dft", "known_error": "In our tests of HSE06 on 15 magnetic insulators, beside four in which it gave no value or didn't finish, the electronic permittivity was typically 6% from the measured one, and no crystal's mean error was much over 10%, except in two compounds of Eu, whose values were 20 and 51% too high."}, "notes": ["The indices and the reflectance, at normal incidence, hold well below the gap and above the vibrations, and the polarisability is by Clausius and Mossotti's relation. A single permittivity is a mean over directions, and the single index and the reflectance follow from the mean electronic permittivity. The principal indices are listed lowest first, and the birefringence is their spread.", "Tensors have x along a and y in the plane of a and b, and a Born tensor is that of the atom at its site's listed position, with a row for each direction of the field. An element's sites are numbered in the structure's order.", "The remaining notes are on the crystal's structure and ground state.", "r²SCAN can choose the wrong magnetic order, or give one to a crystal that really has none."], "caution": "Some of these results are doubtful; see the notes after them.", "structure": {"cell": {"a": 4.163, "b": 12.613, "c": 5.78}, "sites": [["Ba", "4c", 0, 0.3789, 0.25], ["Fe", "4c", 0, 0.0868, 0.25], ["N", "4a", 0, 0, 0], ["N", "8g", 0.1478, 0.6785, 0.25]], "relaxed_in": "r²SCAN", "starting_structure": "a calculated one from the Alexandria database"}, "values": {"electronic_permittivity": 8.08, "refractive_index": 2.84, "principal_refractive_indices": [2.349, 2.734, 3.352], "birefringence": 1.002, "reflectance_below_the_gap": 0.23, "electronic_polarisability_Å3_per_formula_unit": 12.7, "electronic_permittivity_tensor": [[11.2, 0, 0], [0, 5.52, 0], [0, 0, 7.47]], "born_charges_e": [{"site": "Ba", "mean": 2.77, "tensor": [[2.7, 0, 0], [0, 2.69, 0], [0, 0, 2.91]]}, {"site": "Fe", "mean": 2.46, "tensor": [[2.21, 0, 0], [0, 1.53, 0], [0, 0, 3.65]]}, {"site": "N1", "mean": -2.86, "tensor": [[-2.01, 0, 0], [0, -1.86, -0.75], [0, -1.66, -4.71]]}, {"site": "N2", "mean": -1.19, "tensor": [[-1.45, 1.94, 0], [-1.84, -1.18, 0], [0, 0, -0.92]]}]}, "ground_state": {"method": "r²SCAN", "program": "dft", "energy_above_hull_meV_per_atom": 0, "magnetic_order": "antiferromagnetic"}, "notes_on_the_results": {"notes": ["Where the gap without exact exchange is narrow or closed, as it is here, HSE06's electronic permittivity can be far off.", "The structure's stability wasn't tested in HSE06. In r²SCAN a vibration at Γ is imaginary, at 99i cm⁻¹.", "The remaining notes are on the crystal's structure and ground state.", "Without a U, the gap in r²SCAN of a compound with moments on an open d shell can be several times too narrow."]}, "run_times": {"this_property": ["HSE06 single point (10 atoms, 48 k-points, spin-polarised): 57 s on 16 vCPUs (Intel Xeon).", "HSE06 DFPT permittivity and Born charges with their ground state (10 atoms, 48 k-points, further k-points of its own for the field's response, spin-polarised): 5.3 min on 32 vCPUs (Intel Xeon).", "Together these used 3.1 vCPU-hours."]}}